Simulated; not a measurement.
{"formula": "SrCoRuP2", "space_group": "I-4m2", "property": "Bader charges", "method": {"name": "r²SCAN, with Bader's analysis of the density", "program": "our DFT code", "known_error": "In our tests on over 100 crystals, our DFT code's and VASP's mean charges of an element differed by 0.01 e in the median, and by about 0.3 e at most, in perchlorates, where our DFT code's match a calculation with all the electrons."}, "notes": ["A Bader charge is not an oxidation state: in a salt it's usually smaller, and in an alloy it also counts how the atoms share the space.", "Our own script averages the atoms' charges, and gives any maximum of the density on a bond between two like atoms of a non-metal or metalloid to those atoms.", "Electrons between the atoms, as in an electride, count as an atom's unless the density has a maximum there.", "The remaining notes are on the crystal's structure and ground state.", "r²SCAN puts the magnetic metals Cr, Fe and Co too low in energy beside many of their compounds, so one that has been made can seem unstable, most of all where that element is among its competing phases."], "structure": {"cell": {"a": 3.842, "c": 11.838}, "sites": [["Sr", "2a", 0, 0, 0], ["Co", "2c", 0, 0.5, 0.25], ["Ru", "2d", 0, 0.5, 0.75], ["P", "4e", 0, 0, 0.3508]], "relaxed_in": "r²SCAN", "starting_structure": "a calculated one from the Alexandria database"}, "values": {"mean_charges_e": {"Sr": 1.44, "Co": 0.14, "Ru": -0.16, "P": -0.71}, "mean_basin_volumes_Å3": {"Sr": 18.4, "Co": 12.0, "Ru": 16.7, "P": 20.2}}, "ground_state": {"method": "r²SCAN", "program": "our DFT code", "energy_above_hull_meV_per_atom": 12, "magnetic_order": "none"}, "run_times": {"this_property": ["Our DFT code, r²SCAN single point with Bader charges (5 atoms, 972 k-points): 25 s on 4 vCPUs (AMD EPYC)."]}}